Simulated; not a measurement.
{"formula": "LaTiNbO6", "space_group": "C2", "property": "core-level binding energy in X-ray photoemission", "of": {"line": "O 1s"}, "method": {"name": "HSE06 without the valence electrons' spin–orbit coupling, with a core electron taken out of one atom in a supercell of 54 atoms, and the valence electrons relaxed (ΔSCF)", "program": "dft", "known_error": "In our tests without moments, this calculation in HSE06 missed 25 measured lines of B to Ti by 0.45 eV on average, mostly on the low side."}, "notes": ["The hole leaves the supercell charged. The DFT code adds 0.49 eV for its periodic images, with the electrons' permittivity of 4.1 to 5.2 that it gives in r²SCAN.", "Counted from the valence band's top, an energy tells as much of that top as of the atom's charge, and a spectrum that is counted from the Fermi level would lie higher.", "The sites of O are numbered as the structure lists them, and a value without a site is the mean over its atoms.", "The energies are the calculation's own, with no measured line to set their scale. In the supercell, the DFT code's search for a lower state of the electrons was off. Satellites, vibrations and surfaces are left out.", "The remaining notes are on the crystal's structure and ground state.", "In a wide-gap oxide of Ti, V, Nb, Ta, Mo or W, the gap in r²SCAN is typically 0 to 15% below the measured edge of absorption, by our tests."], "structure": {"cell": {"a": 11.191, "b": 8.858, "c": 5.273, "beta": 115.06}, "sites": [["La", "2a", 0, 0, 0], ["La", "2b", 0, 0.3796, 0.5], ["Ti", "4c", 0.236, 0.6059, 0.2023], ["Nb", "4c", 0.2304, 0.77, 0.6955], ["O", "4c", 0.1411, 0.6063, 0.7931], ["O", "4c", 0.1406, 0.1498, 0.4041], ["O", "4c", 0.141, 0.2279, 0.9029], ["O", "4c", 0.1406, 0.7678, 0.2865], ["O", "4c", 0.1404, 0.9343, 0.7724], ["O", "4c", 0.1462, 0.4467, 0.2785]], "relaxed_in": "r²SCAN", "starting_structure": "a calculated one from the Materials Project"}, "values": {"binding_energy_from_the_valence_band_top_eV": 526.13, "binding_energy_from_the_valence_band_top_by_site_eV": {"O1": 526.22, "O2": 526.07, "O3": 526.0, "O4": 526.22, "O5": 526.25, "O6": 526.01}, "counted_from": "the valence band's top"}, "ground_state": {"method": "r²SCAN", "program": "dft", "energy_above_hull_meV_per_atom": 14, "magnetic_order": "none"}, "notes_on_the_results": {"notes": ["The same calculation in plain r²SCAN gives a mean of 527.49 eV. Part of that difference is the core's own, and alike in all of the element's crystals.", "The remaining notes are on the crystal's structure and ground state.", "The crystal lies 14 meV per atom above another structure of this formula, one from the Materials Project in space group Pna2_1."]}, "run_times": {"this_property": ["HSE06 single point (18 atoms, 18 k-points): 15 s on 16 vCPUs (AMD EPYC).", "r²SCAN DFPT permittivity and Born charges with their ground state (18 atoms, 45 k-points, further k-points of its own for the field's response): 12 s on 16 vCPUs (AMD EPYC).", "pydefect, image-charge correction: 3 s on 4 vCPUs (AMD EPYC).", "HSE06 ΔSCF core-level binding energy from a ground state and a spin-polarised core-hole run, 6 runs (54 atoms, 6 k-points): 12 to 32 min each on 16 vCPUs, summing to 1.8 h.", "r²SCAN single point (18 atoms, 18 k-points): 10 s on 4 vCPUs (Intel Xeon).", "r²SCAN ΔSCF core-level binding energy from a ground state and a spin-polarised core-hole run, 6 runs (54 atoms, 6 k-points): 42 to 62 s each on 16 vCPUs, summing to 5.1 min.", "Together these used 30 vCPU-hours."]}}